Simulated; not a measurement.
{"formula": "NiCu2Sn4", "space_group": "C2/m", "property": "orbital make-up of the electronic states", "method": {"name": "r²SCAN, with Löwdin's projections of the states", "program": "our DFT code", "known_error": "In our tests on 61 crystals, our DFT code and VASP agreed within 0.05 eV on a centre and 1 point on a share nine times in ten, but another choice of orbitals often changes a share by 10 to 60% of itself, and typically moves a centre by 0.1 eV, or by 0.3 for an early metal's d and 0.7 for a metal's p."}, "notes": ["Our DFT code projects the states on free atoms' orbitals, made orthogonal by Löwdin's method, and our own script averages over energy, so counts and shares are approximate.", "A shell's centre is the mean energy of the middle 80% of its filled states, over all its element's atoms, and its marks are the means around their 10% and 90% points. Its count includes its share of the bonds, so a formally empty shell has one too.", "Energies are from the Fermi level, and states are counted down to −12 eV, or −17 for Sn 5s and Sn 5p. A shell may have gaps between its marks, so its centre is a mean and needn't be a level. Weight in a distant band can pull a mark far out, and the centre too.", "Densities of states are of both spins, and are converged to about 5%, except beside narrow peaks and in dips. Those at the Fermi level are averaged over about 0.1 eV, so beside a steep edge they take in its tail.", "The rest of the states lies in shells that aren't named, such as most elements' outer s, or in no orbital, as between the atoms. Most metals' empty p shells aren't projected on, so their neighbours' counts and shares take in part of that weight.", "These states are calculated without spin–orbit coupling, which would split Sn 5p.", "The remaining notes are on the crystal's structure and ground state.", "r²SCAN puts grey tin, the reference for Sn, about 0.1 eV per atom too far below white tin, the metal (against the real difference in Mehl et al., arXiv:2010.07168). So a metal's formation energy can be about 0.1 eV too high for each Sn atom, as our fit to measured intermetallics also finds, with a wide scatter. That changes its energy above the hull only where elemental Sn is a competing phase."], "structure": {"cell": {"a": 12.363, "b": 4.137, "c": 5.373, "beta": 105.42}, "sites": [["Ni", "2a", 0, 0, 0], ["Cu", "4i", 0.2154, 0, 0.3483], ["Sn", "4i", 0.1711, 0, 0.8229], ["Sn", "4i", 0.4384, 0, 0.6994]], "relaxed_in": "r²SCAN", "starting_structure": "a calculated one from the Alexandria database"}, "values": {"filled_shells": {"Ni 3d": {"electrons_per_atom": 8.9, "centre_eV": -2.26, "lower_mark_eV": -3.5, "upper_mark_eV": -1.3}, "Cu 3d": {"electrons_per_atom": 9.7, "centre_eV": -3.68, "lower_mark_eV": -4.6, "upper_mark_eV": -2.6}, "Sn 5s": {"electrons_per_atom": 1.6, "centre_eV": -7.39, "lower_mark_eV": -10.4, "upper_mark_eV": -2.3}, "Sn 5p": {"electrons_per_atom": 2.7, "centre_eV": -3.65, "lower_mark_eV": -8.2, "upper_mark_eV": -0.9}}, "states_at_the_fermi_level_per_eV_per_atom": 0.33, "mean_states_per_eV_per_atom_in_ranges_from_the_fermi_level": {"−1.5 to 0 eV": 0.42, "−0.3 to 0 eV": 0.33, "0 to 0.3 eV": 0.35, "0 to 1.5 eV": 0.36}, "shares_at_the_fermi_level_percent": {"Sn 5p": 50, "Ni 3d": 17, "Sn 5s": 16, "Cu 3d": 8, "the rest": 9}, "states_at_the_fermi_level_per_eV_per_atom_of_its_element": {"Ni 3d": 0.38, "Cu 3d": 0.093, "Sn 5s": 0.092, "Sn 5p": 0.29}}, "ground_state": {"method": "r²SCAN", "program": "our DFT code", "energy_above_hull_meV_per_atom": 52, "magnetic_order": "none"}, "notes_on_the_results": {"notes": ["Within 1.5 eV of the Fermi level the density of states, per eV and atom and averaged over about 0.1 eV, is highest (0.63) at the lower end of that range. Within 1.5 eV of the Fermi level it is lowest (0.32) at −0.45 eV."]}, "run_times": {"this_property": ["Our DFT code, r²SCAN single point with density of states (7 atoms, 567 k-points, 3,757-point k-mesh for the density of states): 54 s on 16 vCPUs (AMD EPYC)."]}}